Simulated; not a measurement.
{"film": "amorphous InGaZnO₄ of low density (4.75 g/cm³)", "defect": "one added H", "method": "Plane-wave PAW DFT in VASP 6.6.1, with the potentials In_d, Ga_d_GW, Zn, O and H, at 450 eV, in a periodic amorphous cell of about 72 metal atoms, made self-consistent at the one k-point (¼, ¼, ¼). Each run begins with a rough one in PBEsol, which in a charged cell gives a BRMIX warning, as it starts from neutral atoms. Every run is a single point at a structure that r²SCAN relaxed in our DFT code, in a cell that a learned potential had quenched. A defect's structure is a minimum from a search about one site. It needn't be the lowest there, nor its charge the stable one. The cell has one defect for about 100 O, and a uniform background cancels any charge. Its O are matched to the perfect film's by the least movement, which also names any vacant site, and a distance from the defect is from the nearest of that site and its H. r²SCAN and LAK are meta-GGAs, and HSE06 is a screened hybrid. A shift is a core electron's binding energy, as XPS sees it, less its element's mean in the perfect cell. An initial-state shift has no hole, and is that of the depth of r²SCAN's 1s level, for the metals too. A shift with the hole comes from the cost in total energy of taking an electron from one atom's O 1s, In 3d, Ga 2p or Zn 2p shell and out of the cell, while the valence electrons relax, without spin, and the atoms and the other core electrons are held. That cost less the 1s level's depth is set against its mean over eight O, or two atoms of that metal, drawn at random from the perfect cell, and the difference is added to the initial-state shift. A defect's cell is aligned with the perfect one on the levels of the half of the atoms that lie furthest from the defect. The atoms described are any hydroxyl's O, the nearest metal to any H on metal and, where electrons are trapped, the nearby metal or pair of metals whose spheres gain most s electrons in r²SCAN. Beside an H, those must also match the metals that hold the electrons in our DFT code. If that leaves no O or no metal, the most changed one is added, which is that within 4 Å whose 1s level the defect moves most, up or down. In, Ga and Zn count as bonded to O within 2.65, 2.35 and 2.5 Å, and to H within 2.45, 2.2 and 2.25, and H to O within 1.3.", "film's_making": "The film is modelled by 8 cubic, periodic and stoichiometric cells of 168 atoms, with no surface and no hydrogen of their own. A learned potential cooled each from a melt, at 10 K/ps from 1,900 to 700 K, in a swollen box that it then released, which left it less dense, with wider voids. r²SCAN relaxed the cells to zero pressure, though a cube keeps a shear stress of about 1 GPa, and aged them: it put a vacancy (neutral, and +2) or a proton at each O, or a hydride beside each metal atom, relaxed, undid that and relaxed again, and kept any form that was over 0.04 eV lower with no O–O or metal–metal bond. A wider search can still find lower ones. A sputtered or ALD film isn't made so, and its structure may differ.", "known_errors": "An initial-state shift can have the wrong sign beside a defect: in our first 450 or so defects, r²SCAN's hole added 0.4 to 1.0 eV at a hydroxyl, and took 0.3 to 1.0 eV from a metal with trapped electrons, 0.2 ± 0.1 from a hydride's metal and 0.1 ± 0.2 from an O beside a vacancy. Beside a charged defect that was alone, with no free carriers, the shifts would be roughly 0.2 eV higher for each positive charge and lower for each negative one, which can be 100% of them, and that isn't added. The few drawn atoms leave the zero of the shifts with a hole unsure by about 0.04 eV, or 8% of a shift of 0.5 eV. In five defects' cells, a cutoff of 600 eV or four k-points moved r²SCAN's shifts by at most 0.01 eV, or 2% of their mean size. Between gases, such shifts were within about 5% of those of PySCF with all electrons, though each metal had only two or three gases. No larger cell was tried, and no second code has repeated a film.", "lab_check": "Against hydroxyls' measured O 1s shifts in eight crystalline hydroxides and oxyhydroxides, r²SCAN's were 14% (0.16 eV) off on average, mostly too small, which passes our bar of 25%. LAK's and HSE06's were 12% off. In amorphous InGaZnO₄, ZnGa₂O₄ and ZnAl₂O₄, seven separations of O 1s from a metal's line, less the same in that metal's own oxide, were 92% (0.23 eV) off in r²SCAN, which misses that bar, though the sources themselves scatter by 0.1 to 0.3 eV. The shifts of metal–metal bonds in GaSe and InSe had the right sign and were 33% too small, but are too few for a test. No shift at a vacancy or a hydride was checked.", "series": "XPS shifts: added H atoms in amorphous InGaZnO₄ of low density (4.75 g/cm³)", "cell": {"name": "cell 8, site 99", "atoms_with_no_defect": "In24 Ga24 Zn24 O96", "side_Å": 13.98, "film's_density_g/cm³": 4.75}, "charge": "−1", "hydrogen_is": "H on metal", "atoms_within_4_Å_of_the_defect_or_described_below,_by_their_numbers_in_this_cell,_xyz_in_Å": "H 168: 0.00 0.00 0.00; Ga 31: -0.60 -0.29 1.42; Ga 42: 0.24 -0.54 -1.92; O 78: 0.60 1.33 -1.71; O 161: -0.80 -2.00 -1.27; O 130: 0.81 -0.95 2.40; O 84: 2.63 0.58 0.30; Ga 38: 2.33 -0.92 1.28; O 101: -2.25 -1.10 1.42; O 144: -1.33 1.21 2.26; O 99: 2.02 -0.97 -2.29; Zn 61: 0.38 -3.31 -0.33; O 128: 2.04 -2.59 0.58; In 16: 2.82 0.89 -1.77; Zn 54: 2.63 2.07 1.50; O 167: -0.63 -0.77 -3.59; In 11: -2.68 -2.71 0.21; O 124: 1.54 1.66 3.14", "about_this_form": ["This form came from a search for H on metal, which usually isn't the lowest at this charge: in r²SCAN a hydroxyl beside a metal–metal bond is often lower."], "atoms": [{"line": "O 1s of atom 161", "is": "the most changed O within 4 Å", "neighbours_(and_how_many_O_each_metal_has)": "Ga at 1.90 Å (4 O), Zn at 2.00 Å (4 O), In at 2.21 Å (5 O), In at 2.51 Å (5 O)", "from_the_defect_Å": 2.5, "in_the_perfect_film": "Ga at 1.84 Å (4 O), Ga at 1.90 Å (4 O), Zn at 2.07 Å (4 O)", "moved_from_there_Å": 1.27, "initial-state_shift_in_r²SCAN_eV": 0.04, "of_which_the_change_from_the_perfect_film_eV": -0.52, "shift_with_the_hole_eV": {"r²SCAN": -0.1, "LAK": -0.11, "HSE06": -0.09}}, {"line": "Ga 2p of atom 31", "is": "the nearest metal to an H on metal", "neighbours": "O at 1.84, 1.84 and 1.87 Å; H at 1.56 Å; nearest metal In at 2.99 Å", "from_the_defect_Å": 1.56, "in_the_perfect_film": "O at 1.81, 1.83, 1.89 and 1.90 Å; nearest metal In at 3.02 Å", "moved_from_there_Å": 0.29, "initial-state_shift_in_r²SCAN_eV": -0.16, "of_which_the_change_from_the_perfect_film_eV": -0.35, "shift_with_the_hole_eV": {"r²SCAN": -0.32, "LAK": -0.32, "HSE06": -0.34}}], "other_atoms_within_4_Å": {"columns": "the atom (and its neighbours), its distance from the defect in Å, its initial-state shift in r²SCAN, and the change in that from the perfect film, in eV", "rows": ["Ga 42 (4 O and 1 H, was 4 O) 2.00 0.30 0.07", "O 78 (InGa2) 2.25 -0.13 -0.21", "O 130 (Ga2Zn) 2.70 -0.27 -0.20", "O 84 (InGaZn) 2.71 -0.03 -0.13", "Ga 38 (4 O) 2.81 0.09 -0.02", "O 101 (In2Ga) 2.88 -0.24 -0.18", "O 144 (InGa2) 2.89 0.02 -0.30", "O 99 (In2Ga) 3.21 -0.34 -0.10", "Zn 61 (4 O) 3.35 -0.34 -0.27", "O 128 (Ga2Zn) 3.35 0.11 0.02", "In 16 (5 O) 3.44 0.13 -0.13", "Zn 54 (4 O) 3.67 -0.24 -0.06", "O 167 (In2GaZn) 3.72 0.39 -0.33", "In 11 (5 O, was 4 O) 3.82 0.12 -0.23", "O 124 (GaZn2) 3.87 -0.16 -0.08"]}, "initial-state_shifts_in_r²SCAN_of_the_cell's_96_O": {"mean_change_from_the_perfect_film_of_the_10_within_4_Å_eV": -0.2, "greatest_eV": {"here": 0.66, "at_the_same_sites_in_the_perfect_film": 0.72}, "number_over_+0.8_eV": {"here": 0, "at_the_same_sites_in_the_perfect_film": 0}}, "rough_addition_to_the_shifts_beside_the_defect_if_it_were_alone,_with_no_background_or_free_carriers,_as_a_point_charge_in_the_film's_calculated_static_permittivity_eV": -0.3, "mean_seconds_for_one_hole_on_16_vCPUs,_with_the_last_two_starting_from_r²SCAN's_orbitals": {"the start in PBEsol": 360, "r²SCAN": 590, "LAK": 684, "HSE06": 2845}, "run_times": ["r²SCAN ground state, with core levels and field gradients, in VASP, 2 runs (168 to 169 atoms): 868 to 1,304 s each on 16 vCPUs (AMD EPYC, Intel Xeon).", "single points with a core hole in r²SCAN, then LAK, then HSE06, in VASP, 2 runs (169 atoms): 4,365 to 4,598 s each on 16 vCPUs (Intel Xeon).", "LAK ground state, with core levels and field gradients, in VASP (169 atoms): 864 s on 16 vCPUs (Intel Xeon).", "HSE06 ground state, with core levels and field gradients, in VASP (169 atoms): 3,320 s on 16 vCPUs (Intel Xeon)."]}